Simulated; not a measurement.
{"formula": "V5RuGa2", "space_group": "P-4m2", "property": "Mössbauer parameters", "of": {"nucleus": "99Ru"}, "method": {"name": "r²SCAN", "program": "dft", "known_error": "In our tests its isomer shifts missed 11 measured ones by 0.06 mm/s on average, of a range of 1.9."}, "notes": ["The parameters are for atoms at rest. Velocities are for the γ ray of 89.4 keV. The coupling is eQVzz, for the excited level's tabulated quadrupole moment Q of +231 mb (Stone, IAEA, INDC(NDS)-0833, 2021).", "The hyperfine field rests on the calculated magnetic order, leaves out its orbital and dipolar parts, which can be as large, and isn't given as a value. In our tests on two oxides, with parallel spins, it was 0.9 and 2.9 times the measured one.", "The isomer shift is against Ru metal, from the density at the nucleus by a straight line that is fitted to the measured shifts of 11 sites. Four of those are complex ions, which we calculated in salts of our own choice. We haven't compared this nucleus's calculated couplings with measured ones.", "The gradients are those of the magnetic state, whose order, uneven filling of the orbitals or slight distortion can give a site a gradient or an asymmetry that the structure's symmetry forbids."], "caution": "The crystal's structure or ground state is in some doubt; see the notes after the results.", "structure": {"cell": {"a": 4.712, "c": 4.793}, "sites": [["V", "1a", 0, 0, 0], ["V", "4k", 0.2511, 0.5, 0.2508], ["Ru", "1d", 0, 0, 0.5], ["Ga", "2g", 0, 0.5, 0.7555]], "relaxed_in": "r²SCAN", "starting_structure": "a guess, made by putting other elements into another crystal's structure, and relaxing or resizing it with learned potentials"}, "values": {"sites": {"Ru": {"isomer_shift_mm_per_s": -0.07, "quadrupole_coupling_mm_per_s": 0.79, "Vzz_1e21_V_per_m2": 10.3, "asymmetry": 0, "Vzz_axis": "along c (towards a neighbouring V)", "contact_hyperfine_field_T": null}}}, "ground_state": {"method": "r²SCAN", "program": "dft", "energy_above_hull_meV_per_atom": 0, "magnetic_order": "ferromagnetic", "kind_of_order_is_decided_in_this_method": false}, "notes_on_the_results": {"notes": ["At Ru the calculation gives a contact hyperfine field of +0.4 T, counted as positive along the crystal's net spin moment.", "By Löwdin's projections, Ru's d orbitals hold 7.37 electrons, and dxy + dx²−y² − (dxz + dyz)/2 − dz² is +0.11, with z along the axis of Vzz. These counts move charge from anions to cations, so they compare only between sites with like neighbours, and to about 0.03 electron. A positive imbalance makes Vzz more positive, but uneven p orbitals, which aren't counted, often outweigh it.", "The remaining notes are on the crystal's structure and ground state.", "The magnetic order is undecided, since the lowest states are too close to rank with confidence. DFT often gives a metal weak moments that the real one lacks, so this one's may not be real."]}, "run_times": {"this_property": ["r²SCAN single point with electric field gradients, 2 runs (8 atoms, spin-polarised): 2.0 min (1,764 k-points) and 2.5 min (3,718 k-points) on 16 vCPUs (AMD EPYC).", "r²SCAN single point (8 atoms, 864 k-points, spin-polarised): 4.2 min on 4 vCPUs (AMD EPYC).", "Together these used 88 vCPU-minutes."]}}